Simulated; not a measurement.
{"formula": "TiNi9Zn2", "space_group": "P4/mmm", "property": "orbital make-up of the electronic states", "method": {"name": "r²SCAN, with Löwdin's projections of the states", "program": "our DFT code", "known_error": "In our tests on 61 crystals, our DFT code and VASP agreed within 0.05 eV on a centre and 1 point on a share nine times in ten, but another choice of orbitals often changes a share by 10 to 60% of itself, and typically moves a centre by 0.1 eV, or by 0.3 for an early metal's d and 0.7 for a metal's p."}, "notes": ["Our DFT code projects the states on free atoms' orbitals, made orthogonal by Löwdin's method, and our own script averages over energy, so counts and shares are approximate.", "A shell's centre is the mean energy of the middle 80% of its filled states, over all its element's atoms, and its marks are the means around their 10% and 90% points. Its count includes its share of the bonds, so a formally empty shell has one too.", "In our tests against measurement (in arXiv:1505.05245 and arXiv:2007.11150), r²SCAN put the d states of Zn and Cd 1.6 to 3.2 eV too high.", "Energies are from the Fermi level, and states are counted down to −12 eV, or −17 for Ti 3d and Zn 3d. A shell may have gaps between its marks, so its centre is a mean and needn't be a level. Weight in a distant band can pull a mark far out, and the centre too.", "Densities of states are of both spins, and are converged to about 5%, except beside narrow peaks and in dips. Those at the Fermi level are averaged over about 0.1 eV, so beside a steep edge they take in its tail.", "The rest of the states lies in shells that aren't named, such as most elements' outer s, or in no orbital, as between the atoms. Most metals' empty p shells aren't projected on, so their neighbours' counts and shares take in part of that weight.", "The remaining notes are on the crystal's structure and ground state.", "r²SCAN can give a metal moments that are too large, or that the real one lacks, and can choose the wrong order."], "caution": "The crystal's structure or ground state is in some doubt; see the notes after the results.", "structure": {"cell": {"a": 3.551, "c": 10.6}, "sites": [["Ti", "1a", 0, 0, 0], ["Ni", "1c", 0.5, 0.5, 0], ["Ni", "2e", 0, 0.5, 0.5], ["Ni", "2h", 0.5, 0.5, 0.3337], ["Ni", "4i", 0, 0.5, 0.1685], ["Zn", "2g", 0, 0, 0.3357]], "relaxed_in": "r²SCAN", "starting_structure": "a calculated one from the Alexandria database"}, "values": {"filled_shells": {"Ti 3d": {"electrons_per_atom": 3.0, "centre_eV": -2.71, "lower_mark_eV": -4.5, "upper_mark_eV": -0.8}, "Ni 3d": {"electrons_per_atom": 8.9, "centre_eV": -1.97, "lower_mark_eV": -3.7, "upper_mark_eV": -0.7}, "Zn 3d": {"electrons_per_atom": 10.0, "centre_eV": -7.21, "lower_mark_eV": -7.4, "upper_mark_eV": -6.4}}, "states_at_the_fermi_level_per_eV_per_atom": 0.59, "mean_states_per_eV_per_atom_in_ranges_from_the_fermi_level": {"−1.5 to 0 eV": 1.91, "−0.3 to 0 eV": 0.71, "0 to 0.3 eV": 0.62, "0 to 1.5 eV": 0.53}, "shares_at_the_fermi_level_percent": {"Ni 3d": 78, "Ti 3d": 5, "Zn 3d": 1, "the rest": 16}, "states_at_the_fermi_level_per_eV_per_atom_of_its_element": {"Ti 3d": 0.35, "Ni 3d": 0.62, "Zn 3d": 0.018}}, "ground_state": {"method": "r²SCAN", "program": "our DFT code", "energy_above_hull_meV_per_atom": 6, "magnetic_order": "ferromagnetic", "kind_of_order_is_decided_in_this_method": false}, "notes_on_the_results": {"notes": ["Within 1.5 eV of the Fermi level the density of states, per eV and atom and averaged over about 0.1 eV, is highest (2.76) at −1.30 eV. Within 1.5 eV of the Fermi level it is lowest (0.22) at +0.70 eV.", "The remaining notes are on the crystal's structure and ground state.", "The magnetic order is undecided, since the lowest states are too close to rank with confidence."]}, "run_times": {"this_property": ["Our DFT code, r²SCAN single point with density of states (12 atoms, 400 k-points, 2,527-point k-mesh for the density of states, spin-polarised): 57 s on 16 vCPUs (AMD EPYC)."]}}